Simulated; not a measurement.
{"property": "capture of carriers at a defect's level", "host": "crystalline InGaZnO₄, with Ga and Zn ordered in rows", "formula": "InGaZnO4", "space_group": "P2/m", "defect": "S on a site of O", "symbol": "S_O", "level": "(+6/+5)", "lies_on": "site 2 of O's 4 kinds (1 Ga and 3 In at a mean 2.15 Å in the crystal)", "method": "Every value is calculated by DFT, and not measured, in our plane-wave PAW DFT code. Each is under its method's name: the screened hybrid HSE06; DD-r²SCAN, which is r²SCAN with a share of 1/ε∞ = 0.247 of unscreened exact exchange; the middle-range hybrid HISS; or plain r²SCAN, whose gap is too narrow. The cell has 168 sites, on r²SCAN's lattice, with one mean-value k-point and smooth cutoffs centred on 510 eV (HSE06 and HISS) and 540 eV (DD-r²SCAN and r²SCAN). Each charge's start came from a search of many sites, shapes and spins in r²SCAN and HSE06. HSE06 relaxed those starts. To find two states that a downhill path joins, one charge's structure is then given the other charge and relaxed. Each method relaxed both states at those spins, and followed each along the line through the minima, with closed shells kept unpolarised. Lower electronic states were searched for at both minima's structures, and not at the other points. The points take a looser SCF tolerance than the default, which moved a test's energy by under 0.2 meV. Where the carrier leaves its orbital on the defect, the difference of the two curves is extended as a straight line. Levels have Kumagai and Oba's correction (Phys. Rev. B 89, 195205), and count from that method's own band edges. The ions beyond the cell are added, as a second vibration that a point charge displaces, to the relaxation energies, Huang–Rhys factors, light, barriers and cross-sections. Cross-sections follow Alkauskas, Yan and Van de Walle (Phys. Rev. B 90, 075202), on each method's anharmonic curves. All take HSE06's electron–phonon coupling with the bands within 26 meV of the edge, uncorrected for the cell's charge, and a point charge's Sommerfeld factor at HSE06's harmonic mean mass. That analysis is by our own code. There is no spin–orbit coupling, dispersion term, vibrational entropy or narrowing of the gap by vibrations.", "lab_check": {"result": "This kind missed most of the marks that were set before it was compared with measurements. Only its levels passed. The figures are HSE06's, mostly for Si, Ge and GaN, and no gate oxide or silicon nitride was checked.", "levels": "Passed in HSE06 and DD-r²SCAN, and missed in the other two. 55 of 57 were found, and missed by 0.13 eV on average (10% of the gap), and by up to 0.67. DD-r²SCAN's missed by 0.13, HISS's by 0.18 and r²SCAN's by 0.28. Differences within a host missed by 0.14 eV, which is 90% of their mean size, though those over 0.2 eV had the right sign in 93% of pairs. The only three in oxides (Ga₂O₃ and ZnO) were all about 0.4 eV too shallow (34 to 71% of their depth). HSE06's gaps of GaN and AlN are 8% too narrow, and the other hybrids' 5 to 16% too wide. Oxides' gaps may be further off.", "relaxation_energies": "Missed. 20 were too large by 0.17 eV on average (53% of the measured mean), as an offset and not a factor, and the other hybrids' were larger still. In GaN about 0.07 eV of that comes from how the measured ones are defined. Changes within a host were good to 28%, and those over 0.1 eV had the right sign in 96% of pairs. Ten phonon energies were 37% too low, largely as they leave out the ions beyond the cell.", "light": "Missed. All 16 energies were too low, by 0.45 eV on average (17%; DD-r²SCAN's missed by 12% and HISS's by 11%) and by up to 1.3 in ZnO, though changes over 0.2 eV within a host all had the right sign. Ten widths in GaN were within 11% on average, but their order was unreliable.", "cross_sections": "Missed badly. 30 of 44 got a value. The 16 that release under three times their relaxation energy were off by a median factor of 10, and by up to 10⁵. The other 14 were off by a median factor of about 6,000, and by up to 10¹⁰ or more, nearly all too low, as were all 7 at attractive centres.", "barriers": "Missed. The cross-sections' own had a value for only 11, which missed by 0.02 eV on average, or as much as their size. Of the 16 classical barriers on the curves, 8 were under 0.1 eV, and the rest were 0.12 to 2.3 eV. So a high barrier or a small cross-section here doesn't show that the real capture is slow."}, "known_error": "A random sample, of 69 levels of 25 defects, was repeated in HSE06 in a cell about twice as large, at one k-point. In gaps over 2 eV the levels moved by 0.3% of the gap on average, the relaxation energies by 1.5% of their mean and the barriers by 5% of theirs. In narrower gaps those were 1.3%, 7% and 27%, the last mostly in a few cases. Cross-sections typically moved under twofold, but at worst by over 10⁵ (in Ge). By the later, fuller set of those repeats, about one in nine distances between the minima, and one in seven Huang–Rhys factors, moved by 10% or more. Searching 26 crossings in all coordinates changed their barriers by about 20% of their mean, and lowered 5 by over 0.1 eV. In a small cell, VASP's HSE06 repeated 172 sums of the two relaxation energies to 0.3% of their mean in the wider gaps, and to 0.5% in the narrower. In one more it ended in another electronic state, and was 55% higher. A barrier that rests on an extended curve is rough. Searching 47 defects again, with three times the random moves, found a state that was over 0.1 eV lower at 5 of their 154 stable charges (3%), all in oxides.", "definitions": "Q is the mass-weighted distance along the straight line from the higher charge's minimum (x = 0) to the lower's (x = 1). A charge's relaxation energy is its energy at the other's structure above its own minimum. Its phonon energy is from the cell's curvature along Q about that minimum, and its Huang–Rhys factor counts the phonons in its relaxation. A barrier on the curves is the least classical energy at which the two states meet, with the carrier at its band's edge. Tunnelling or a crossing off the line can make a real activation energy far lower, and a repulsive centre's field adds to it. Marcus's is (released − λ)²/4λ, for the mean relaxation energy λ, where the two are within twofold. A capture is inverted if it releases more than the final charge's relaxation energy. Light's energies are vertical ones, between the level and that band's edge. They're given where they lie in the gap and both charges keep the carrier on the defect, and don't show that it glows. A width is at half height, for a Gaussian. It takes one vibration along the line for all those in the cell, and so is narrower than they would give wherever soft and stiff ones both take part. A cross-section is for direct capture by many phonons alone, into one final structure, and is the coefficient over √(3kT/m), with the density-of-states mass. It leaves out capture through excited or hydrogen-like states, other vibrations, Auger capture and light, so a real one can be far larger. The carrier is taken to be in its band, though many oxides trap holes by themselves. A host's atom between the sites, with an empty site beside it, has sometimes just swung aside by about 1 Å, with its bonds whole. A small v is a vacancy.", "notes_with_values_in_HSE06_unless_they_name_another_method": ["Some of these results are doubtful; see the notes after them."], "band_gap_eV": {"HSE06": 3.02, "DD-r²SCAN": 4.08, "HISS": 4.04, "r²SCAN": 1.79}, "level_above_valence_band_eV": {"HSE06": 1.31, "DD-r²SCAN": 1.91, "HISS": 2.1, "r²SCAN": 0.18}, "distance_between_the_minima_u½Å": {"HSE06": 5.5, "DD-r²SCAN": 6.06, "HISS": 6.35, "r²SCAN": 5.41}, "longest_move_of_an_atom_Å": {"HSE06": 0.44, "DD-r²SCAN": 0.5, "HISS": 0.52, "r²SCAN": 0.43}, "part_of_each_relaxation_energy_from_ions_beyond_the_cell_eV": 0.26, "states": [{"charge": 6, "net_spin_μB": 0, "structure_in_HSE06": "One In lies between the sites, with 4 O at 2.00 to 2.09 Å, 1 S at 2.63 Å, 1 Zn at 2.94 Å and 2 Ga at 2.96 to 2.97 Å. One S lies between the sites, with 3 O at 1.51 to 1.53 Å and 1 In at 2.63 Å. A 6-fold site of In is empty, 1.06 Å from the In and 1.57 Å from the S. A 4-fold site of O is empty, 2.86 Å from the In and 1.96 Å from the S. The two empty sites are 2.21 Å apart. Those two atoms are 2.63 Å apart. Of the host's other atoms, these have drawn apart: O–In from 2.23 to 3.07 Å and Ga–O from 1.89 to 2.63 Å.", "relaxation_energy_eV": {"HSE06": 2.16, "DD-r²SCAN": 2.36, "HISS": 2.54, "r²SCAN": 1.74}, "phonon_energy_meV": {"HSE06": 32, "DD-r²SCAN": 31, "HISS": 29, "r²SCAN": 35}, "Huang_Rhys_factor": {"HSE06": 62.0, "DD-r²SCAN": 72.0, "HISS": 82.0, "r²SCAN": 46.0}}, {"charge": 5, "net_spin_μB": 1, "structure_in_HSE06": "One In lies between the sites, with 4 O at 2.03 to 2.07 Å, 1 S at 2.45 Å, 1 Zn at 2.92 Å and 2 Ga at 2.95 Å. One S lies between the sites, with 3 O at 1.53 to 2.01 Å and 1 In at 2.45 Å. A 6-fold site of In is empty, 1.14 Å from the In and 1.30 Å from the S. A 4-fold site of O is empty, 2.92 Å from the In and 1.90 Å from the S. The two empty sites are 2.21 Å apart. Those two atoms are 2.45 Å apart.", "relaxation_is_a_rough_one_from_an_extended_curve_in": "HSE06, DD-r²SCAN, HISS and r²SCAN", "relaxation_energy_eV": {"HSE06": 1.77, "DD-r²SCAN": 1.88, "HISS": 1.93, "r²SCAN": 1.66}, "phonon_energy_meV": {"HSE06": 26, "DD-r²SCAN": 26, "HISS": 26, "r²SCAN": 25}, "Huang_Rhys_factor": {"HSE06": 62.0, "DD-r²SCAN": 66.0, "HISS": 69.0, "r²SCAN": 59.0}}], "electron_capture": {"reaction": "S_O(+6) + e⁻ → S_O(+5)", "centre": "attractive", "energy_released_eV": {"HSE06": 1.71, "DD-r²SCAN": 2.18, "HISS": 1.94, "r²SCAN": 1.61}, "barrier_rests_on_an_extended_curve_in": "HSE06, DD-r²SCAN, HISS and r²SCAN", "barrier_on_the_curves_eV": {"HSE06": 0.0, "DD-r²SCAN": 0.02, "HISS": 0.0, "r²SCAN": 0.0}, "Marcus's_barrier_eV": {"HSE06": 0.01, "DD-r²SCAN": 0.0, "HISS": 0.01, "r²SCAN": 0.0}, "doubts_on_the_cross_section": "A value over 1.7e-13 cm² passes what s-wave scattering allows at 300 K, so it only shows that the capture is very fast.", "direct_multiphonon_cross_section_at_300_K_cm²": {"HSE06": 1.1e-12, "DD-r²SCAN": 7.6e-13, "HISS": 1.5e-12, "r²SCAN": 1.2e-12}, "its_range_among_the_hybrids_in_decades": 0.3, "in_HSE06": {"coupling_eV_per_u½Å": 0.028, "coupling_taken_at": "S_O(+5)", "Sommerfeld_factor_at_300_K": 41.0, "coefficient_at_300_K_cm³_per_s": 2.6e-05, "cross_section_cm²": {"150 K": 2.6e-12, "450 K": 6.4e-13}, "its_activation_energy_near_300_K_eV": -0.03}}, "hole_capture": {"reaction": "S_O(+5) + h⁺ → S_O(+6)", "centre": "repulsive", "energy_released_eV": {"HSE06": 1.31, "DD-r²SCAN": 1.91, "HISS": 2.1, "r²SCAN": 0.18}, "barrier_rests_on_an_extended_curve_in": "r²SCAN", "barrier_on_the_curves_eV": {"DD-r²SCAN": 0.04, "HISS": 0.03}, "Marcus's_barrier_eV": {"HSE06": 0.05, "DD-r²SCAN": 0.01, "HISS": 0.0, "r²SCAN": 0.34}, "doubts_on_the_cross_section": "In DD-r²SCAN and HISS the curves cross close to the minimum at which the coupling was taken, where a coupling that is linear in the move vanishes, so the cross-section may be off tenfold or more, mostly by being too small. A point charge overstates the repulsion of so heavy or weakly screened a carrier.", "direct_multiphonon_cross_section_at_300_K_cm²": {"HSE06": "under 1e-24", "DD-r²SCAN": "under 1e-24", "HISS": "under 1e-24", "r²SCAN": "under 1e-24"}, "in_HSE06": {"coupling_eV_per_u½Å": 0.0059, "coupling_taken_at": "S_O(+5)", "Sommerfeld_factor_at_300_K": 6.2e-13}}, "agreement_between_methods": {"the_level_lies": {"in the gap's lower half": "HSE06, DD-r²SCAN and r²SCAN", "in the gap's upper half": "HISS"}, "the_lower_barrier_on_the_curves_is": {"the electron's": "HSE06 and r²SCAN", "neither, within 0.05 eV or both too high": "DD-r²SCAN and HISS"}, "the_electron's_capture_is": {"not inverted": "HSE06 and r²SCAN", "inverted": "DD-r²SCAN and HISS"}, "the_hole's_capture_is": {"not inverted": "HSE06, DD-r²SCAN, HISS and r²SCAN"}, "range_of_λ_among_the_hybrids_as_percent_of_its_mean": 13}, "atoms_in_HSE06": {"orbital_that_takes_the_carrier": "By Löwdin's projections at x = 0.5 and one k-point, which can make like atoms differ, it has 32% on S1 (mostly p), 15% on O3 (mostly p), 15% on In1 (mostly s), 8% on O1 (mostly p) and 5% on O2 (mostly p), and 1% on the half of the atoms that is furthest from the defect.", "bonds_and_near_distances_that_change_most_Å_from_+6_to_+5": ["Ga2–O3 2.634 → 1.985", "O3–S1 1.532 → 2.012", "Zn1–O3 2.302 → 2.119", "In1–S1 2.626 → 2.449", "O2–Ga2 1.995 → 2.105", "Ga3–O10 2.377 → 2.284"], "columns": "atom | place at x = 0, in Å from the defect's middle | move to x = 1, in Å | moments at x = 0 and 1, in μB | Bader charges likewise", "nearest_atoms": ["In1 | 0.38 -0.23 -1.47 | -0.01 -0.02 -0.08 | 0.00 0.10 | 1.88 1.82", "S1 | 0.45 -0.21 1.16 | -0.04 -0.04 -0.26 | 0.00 0.36 | 2.65 1.83", "O1 | 1.79 0.40 0.87 | -0.01 0.02 0.02 | 0.00 0.09 | -1.40 -1.36", "O2 | 0.58 -1.72 1.15 | -0.08 -0.05 -0.19 | 0.00 0.07 | -1.39 -1.36", "O3 | 0.25 0.07 2.65 | 0.11 -0.33 0.26 | 0.00 0.19 | -1.39 -1.21", "O4 | -1.34 -1.25 -1.39 | -0.05 -0.02 -0.12 | 0.00 0.04 | -1.27 -1.28", "O5 | 0.45 1.79 -1.55 | 0.00 0.02 -0.06 | 0.00 0.03 | -1.29 -1.30", "O6 | 2.13 -1.24 -1.56 | 0.03 -0.01 -0.06 | 0.00 0.03 | -1.29 -1.30", "O7 | 0.47 -0.20 -3.56 | 0.01 0.01 -0.06 | 0.00 0.00 | -1.34 -1.34", "O8 | -2.70 -0.17 2.25 | 0.03 -0.01 0.09 | 0.00 0.00 | -1.31 -1.32", "Ga1 | -1.51 0.87 3.06 | 0.20 -0.16 0.01 | 0.00 0.01 | 1.94 1.95", "In2 | -3.06 -0.38 -0.37 | -0.01 0.00 -0.07 | 0.00 0.00 | 1.98 1.96", "In3 | -1.24 2.81 -0.56 | 0.01 -0.02 -0.01 | 0.00 0.00 | 1.95 1.95", "O9 | -2.71 1.52 -1.25 | -0.01 0.01 -0.04 | 0.00 0.00 | -1.28 -1.28", "Zn1 | 2.39 0.89 2.91 | -0.17 -0.12 0.03 | 0.00 0.01 | 1.35 1.36", "Ga2 | 0.46 -2.54 2.97 | -0.03 0.29 0.04 | 0.00 0.01 | 1.97 2.00", "O10 | 2.15 2.73 2.89 | 0.00 -0.06 0.07 | 0.00 0.00 | -1.32 -1.32", "Ga3 | 2.11 2.67 5.27 | 0.01 -0.01 -0.02 | 0.00 0.00 | 1.99 1.99"]}, "curves_in_HSE06": {"columns": "x | Q in u½Å | the cell's energy in eV above its own minimum, of S_O(+6) | of S_O(+5). Brackets mark a point that the curve leaves out, as one charge's electrons are changing their state there or before it, and a dash one that wasn't obtained.", "points": ["-0.68 | -3.75 | 2.616 | (3.528)", "-0.52 | -2.87 | 1.424 | (2.332)", "-0.36 | -1.99 | 0.627 | (1.527)", "-0.22 | -1.22 | 0.215 | (1.104)", "0.00 | 0.00 | 0.000 | (0.852)", "0.25 | 1.37 | 0.196 | (0.754)", "0.50 | 2.75 | 0.653 | 0.408", "0.75 | 4.12 | 1.239 | 0.121", "1.00 | 5.50 | 1.902 | 0.000", "1.28 | 7.05 | 2.807 | 0.240", "1.43 | 7.86 | (3.425) | 0.646", "1.59 | 8.75 | (4.363) | 1.465", "1.73 | 9.53 | – | 2.677"]}, "host_crystal": {"primitive_cell_Å": ["6.6346 0.0248 0.0275", "-1.6479 2.8543 0.0000", "1.6985 0.9806 8.6074"], "supercell_matrix": [[-2, -3, 1], [0, 3, -1], [-1, -3, -1]], "nearest_image_Å": 13.2, "means_over_directions_in_r²SCAN": {"optical_permittivity": 4.05, "static_permittivity": 11.9, "mean_longitudinal_optical_phonon_meV": 70}, "masses_of_one_band_and_valley_in_HSE06": {"electron": {"density_of_states": 0.25, "harmonic_mean": 0.25}, "hole": {"density_of_states": 2.1, "harmonic_mean": 1.7}}}, "notes_on_the_results": {"notes_with_values_in_HSE06_unless_they_name_another_method": ["This S_O(+6) lies 0.87 eV above the lowest that was found at that charge, which lies on site 4 of O's 4 kinds (3 In and 1 Zn at a mean 2.12 Å in the crystal). The level between the two charges' lowest states, which needs a change of site, is at 2.18 eV from the valence band's edge.", "In S_O(+6), S has left its site.", "The search for starts, in HSE06 or r²SCAN, met a state well under its own lowest S_O(+6), at this charge or another, in which the host had rearranged further or another defect had formed. That state wasn't taken as a start.", "In S_O(+5), S has left its site.", "S_O(+5) is never the lowest charge (a negative U), by at least 1.08 eV: +6 and 0 are equal at 1.10 eV from the valence band's edge, though their lowest states and its own aren't all on one kind of site.", "In HSE06, DD-r²SCAN, HISS and r²SCAN the charge correction of S_O(+6) is large or fits poorly, so the level is less sure.", "In HSE06, DD-r²SCAN, HISS and r²SCAN the charge correction of S_O(+5) is large or fits poorly, so the level is less sure.", "In HSE06, DD-r²SCAN and HISS the carrier changes its orbital on the defect between the minima. The curves keep to one orbital, so barriers beyond that change are less sure.", "In r²SCAN the curves leave out one or more points at or between the minima, from where the energy or slope breaks from their trend, so barriers beyond that are less sure."]}, "run_times": ["HSE06 relaxation and search for lower electronic states in our DFT code, 4 runs (168 atoms): 20 to 27 s each on one H200.", "HSE06 in our DFT code: both charges' relaxations, the points of both curves, and the searches for lower electronic states (168 atoms): 190 s on one H200.", "HSE06 relaxation of the perfect supercell, and band edges in the primitive cell, in our DFT code (168 atoms): 20 s on one H200.", "HSE06 electron–phonon couplings with the band edges in our DFT code (168 atoms): 102 s on one H200.", "DD-r²SCAN in our DFT code: both charges' relaxations, the points of both curves, and the searches for lower electronic states (168 atoms): 269 s on one H200.", "DD-r²SCAN relaxation of the perfect supercell, and band edges in the primitive cell, in our DFT code (168 atoms): 27 s on one H200.", "HISS in our DFT code: both charges' relaxations, the points of both curves, and the searches for lower electronic states (168 atoms): 264 s on one H200.", "HISS relaxation of the perfect supercell, and band edges in the primitive cell, in our DFT code (168 atoms): 41 s on one H200.", "r²SCAN in our DFT code: both charges' relaxations, the points of both curves, and the searches for lower electronic states (168 atoms): 816 s on 32 vCPUs (AMD EPYC).", "r²SCAN relaxation of the perfect supercell, and band edges in the primitive cell, in our DFT code (168 atoms): 18 s on 32 vCPUs (AMD EPYC)."]}